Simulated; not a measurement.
{"formula": "Ni3RhZn4", "space_group": "Pmmm", "property": "plasma frequency and Fermi velocity", "method": {"name": "r²SCAN", "program": "The DFT code and BoltzTraP2 26.3.1", "known_error": "In our tests on 28 metals, its plasma frequencies missed the measured ones by 13% in the median and were mostly too high, most of all in the magnets Fe and FeSn, at 1.7 and 2.6 times the measured."}, "notes": ["BoltzTraP2 interpolated the bands from 892 irreducible k-points. The sums over the Fermi surface are at 300 K, without spin–orbit coupling. The plasma frequency is Drude's, unscreened. All electrons are taken to have one mean free path λ, which isn't calculated. Correlations that make electrons heavier are left out."], "structure": {"cell": {"a": 3.014, "b": 4.005, "c": 7.983}, "sites": [["Ni", "1a", 0, 0, 0], ["Ni", "2r", 0, 0.5, 0.2441], ["Rh", "1c", 0, 0, 0.5], ["Zn", "1f", 0.5, 0.5, 0], ["Zn", "1h", 0.5, 0.5, 0.5], ["Zn", "2s", 0.5, 0, 0.242]], "relaxed_in": "r²SCAN", "starting_structure": "a calculated one from the Alexandria database"}, "values": {"plasma_frequency_eV": 4.76, "rms_fermi_velocity_1e5_m_per_s": 6.69, "resistivity_times_mean_free_path_1e-16_ohm_m2": 15.7, "lowest_plasma_frequency_eV": 4.48, "highest_plasma_frequency_eV": 5.13, "resistivity_times_mean_free_path_along_best_axis_1e-16_ohm_m2": 12.7, "resistivity_times_mean_free_path_along_worst_axis_1e-16_ohm_m2": 17.9}, "ground_state": {"method": "r²SCAN", "program": "dft", "energy_above_hull_meV_per_atom": 3, "magnetic_order": "none"}, "notes_on_the_results": {"notes": ["The plasma frequency is 5.13 eV along a, 4.65 along c and 4.48 along b, with a root mean square of 4.76. On their own k-mesh, these sums have 0.23 states per eV and atom at the Fermi level.", "The resistivity times λ is 12.7 × 10⁻¹⁶ Ω m² along a, 17.5 along b and 17.9 along c, with a harmonic mean of 15.7."]}, "run_times": {"this_property": ["r²SCAN single point with band energies (8 atoms, 448 k-points, bands at 138 k-points): 23 s on 4 vCPUs (AMD EPYC).", "r²SCAN single point with band energies, 4 runs (8 atoms, 448 k-points): from 9 s (bands at 360 k-points) to 16 s (bands at 320 k-points) on 16 vCPUs (AMD EPYC), summing to 50 s.", "BoltzTraP2, band interpolation and Boltzmann transport, 3 runs (8 atoms): from 10 s (8 bands, 360 irreducible k-points) to 16 s (6 bands, 138 irreducible k-points) on 4 vCPUs (AMD EPYC), summing to 36 s.", "Together these used 17 vCPU-minutes."]}}